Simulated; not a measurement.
{"formula": "Pu", "space_group": "Fm-3m", "property": "optical response and colour of a metal", "method": {"name": "r²SCAN", "program": "dft", "known_error": "In our tests on 21 metals, its reflectance near 633 nm missed the measured one by 4 percentage points in the median, but by 19 to 28 in copper, TiN and AuAl₂, and in an earlier test by 38 in VN."}, "notes": ["The spectrum is that of independent particles, without local fields or spin–orbit coupling. The free electrons' damping isn't calculated, but taken as 0.1 eV. The transitions between bands are smeared by 0.1 eV, and their lifetimes, which would smooth peaks and dips, are left out.", "A reflectance is a flat surface's at normal incidence, and the colour is that of its mirror reflection in daylight. They and ε are means over polarisations. The film is free-standing and has that mean ε, and the sunlight is AM1.5G. The sphere is far smaller than the wavelength, and a value for a range is a mean over photon energy. The dip is the lowest clear local minimum from 390 to 750 nm, and its place is only rough.", "The lowest plasmon is taken as the first energy at which ε₁ rises through zero with an ε₂ under 2, or under 5 if that zero is sharp. The strongest peak of energy loss can lie far higher. Over 8 eV ε₁ often grazes zero, so the plasmon can be many eV wide, and another zero could have counted. Its energy hasn't been tested against measurement.", "The remaining notes are on the crystal's structure and ground state.", "A real form can lie above another if it is made at high pressure or temperature. DFT can also misrank two forms, as r²SCAN puts rutile above anatase, and hcp Co above bcc.", "A partly filled 5f shell has several states in r²SCAN, and a calculation can end in one that is up to 0.1 eV per atom above the lowest, with another gap and another ranking of the magnetic orders. In our tests, r²SCAN's volumes for metals with moments on plutonium ran from 6% too small to 10% too large.", "The ground state's moments on plutonium are the spins alone, without the orbital moments that spin–orbit coupling brings. The real moments on plutonium, and their order, may be quite different, and in many such metals they vanish.", "DFT can miss strong correlation in the 5f bands of plutonium, so the real states at the Fermi level may be quite different.", "r²SCAN can give a metal moments that are too large, or that the real one lacks, and can choose the wrong order."], "caution": "Some of these results are doubtful; see the notes after them.", "structure": {"cell": {"a": 4.566}, "sites": [["Pu", "4a", 0, 0, 0]], "relaxed_in": "r²SCAN", "starting_structure": "a measured one from the Crystallography Open Database"}, "values": {"unscreened_plasma_energy_of_free_electrons_eV": 5.29, "lowest_plasmon_eV": 12.39, "interband_onset_eV": null, "reflectance_percent": {"450 nm": 68, "550 nm": 66, "633 nm": 71, "650 nm": 71}, "permittivity_at_633_nm": {"ε1": -15, "ε2": 38}, "dip_in_reflectance": {"wavelength_nm": 520, "reflectance_percent": 65}, "interband_ε2": {"0.5 eV": 80, "0.75 eV": 78, "1 eV": 112, "1.25 eV": 63, "1.5 eV": 46, "2 eV": 36, "3 eV": 23, "5 eV": 9.2}, "plasmonic_quality_−ε1/ε2_at_633_nm": 0.41, "colour_CIELAB": {"L*": 86, "a*": 3, "b*": 0, "C*": 3}, "sunlight_absorbed_by_an_opaque_piece_percent": 28, "daylight_through_a_10_nm_film_percent": 12, "width_of_hyperbolic_range_eV": null, "absorption_of_a_small_sphere_in_water_um2_per_um3": {"400 to 700 nm": 8.1, "700 to 1350 nm": 2.4}, "mean_interband_ε2_from_800_to_2500_nm": 77}, "ground_state": {"method": "r²SCAN", "program": "dft", "energy_above_hull_meV_per_atom": 25, "magnetic_order": "antiferromagnetic"}, "notes_on_the_results": {"notes": ["The mean ε₁ first rises through zero at 0.70 eV, but with an ε₂ of 85 that is too damped to count as a plasmon. The lowest zero that is sharp, or has little loss, is the plasmon at 12.39 eV.", "Up to 8 eV, the mean ε₂ of the transitions between bands has a local peak of 112 at 1.0 eV. It is already over 1 at 0.3 eV, the lowest energy that is looked at, so no onset is given. A clear window, in which it stays under 1 just above the plasmon, is looked for only where the plasmon lies under 5 eV.", "At 633 nm, depending on the polarisation, the reflectance runs from 69 to 74%, a contrast of 5 points.", "The absorption of a small sphere of it in water has no strong, clear peak between 0.5 and 5 eV, but rises to 47 μm² per μm³ by 5 eV. The sphere's plasmon needs ε₁ near −3.5 and a small ε₂.", "From 0.64 eV to 0.99 eV, ε₁ is negative for one polarisation and positive for another. But to count as hyperbolic it has to be larger in size than ε₂ in both, and no such range is 0.05 eV wide. Within that stretch it comes nearest at 0.74 eV, where ε is −31 + 98i along c and 25 + 78i along b.", "These are the figures of the magnetic order that is given, and can change much with that order. The plasma energy and colour can be far off if the moments are false. Correlation, which makes the electrons of a narrow f band heavier, is left out, so the real plasma energies are probably lower. Its magnetic order, with its orbitals, has less symmetry than the structure, and so adds to any difference between polarisations. Domains, or warmth, would average that part out. r²SCAN misplaces the f levels of Pu, so the transitions from or to them are unreliable.", "The order of its spins splits polarisations that the structure makes alike, so its contrast between polarisations and any hyperbolic range may owe something to that order, and aren't given as values.", "The remaining notes are on the crystal's structure and ground state.", "The crystal lies 25 meV per atom above another structure of this formula, one from the Materials Project in space group C2/m.", "In its magnetic order, a distortion strains the crystal by up to 2.1%, which is averaged out in the structure that is given.", "Spin–orbit coupling takes the ground state's density of states at the Fermi level from 2.32 to 2.80 per eV per atom. So large a change may come from a sharp peak, and is then unreliable."]}, "run_times": {"this_property": ["r²SCAN single point with independent-particle optics (2 atoms, 4,400 k-points, 39 empty bands, k·p interpolation between the k-points, spin-polarised): 15 min on 4 vCPUs (AMD EPYC)."]}}